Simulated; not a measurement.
{"formula": "FeHfCl6", "space_group": "C2/c", "property": "electronic permittivity and Born charges", "method": {"name": "HSE06 perturbation theory, with the ions held, on the structure from r²SCAN+U+rVV10 (U = 2.5 eV on Fe), in its magnetic order", "program": "dft", "known_error": "In our tests of HSE06 on 15 magnetic insulators, beside four in which it gave no value or didn't finish, the electronic permittivity was typically 6% from the measured one, and no crystal's mean error was much over 10%, except in two compounds of Eu, whose values were 20 and 51% too high, but no tested crystal was made of layers or chains."}, "notes": ["The indices and the reflectance, at normal incidence, hold well below the gap and above the vibrations, and the polarisability is by Clausius and Mossotti's relation. A single permittivity is a mean over directions, and the single index and the reflectance follow from the mean electronic permittivity. The principal indices are listed lowest first, and the birefringence is their spread.", "Tensors have x along a and y in the plane of a and b, and a Born tensor is that of the atom at its site's listed position, with a row for each direction of the field. An element's sites are numbered in the structure's order.", "The values leave out spin–orbit coupling.", "The remaining notes are on the crystal's structure and ground state.", "The crystal's structure is within 0.1 Å of space group P-31c.", "In our tests on five chlorides and bromides, the gap in r²SCAN with a U was up to 1.5 eV too narrow.", "r²SCAN+U+rVV10 can choose the wrong magnetic order, or give one to a crystal that really has none.", "With a U, an order of the d orbitals can distort a crystal far more than it really does."], "caution": "Some of these results are doubtful; see the notes after them.", "structure": {"cell": {"a": 6.262, "b": 10.839, "c": 11.688, "beta": 90.21}, "sites": [["Fe", "4e", 0, 0.0005, 0.25], ["Hf", "4e", 0, 0.3363, 0.25], ["Cl", "8f", 0.1467, 0.1691, 0.3695], ["Cl", "8f", 0.1721, 0.4893, 0.3724], ["Cl", "8f", 0.1773, 0.1581, 0.8695]], "relaxed_in": "r²SCAN+U+rVV10 (U = 2.5 eV on Fe)", "starting_structure": "a measured one from the Crystallography Open Database"}, "values": {"electronic_permittivity": 3.26, "refractive_index": 1.8, "principal_refractive_indices": [1.714, 1.838, 1.858], "birefringence": 0.144, "reflectance_below_the_gap": 0.082, "electronic_polarisability_Å3_per_formula_unit": 20.3, "electronic_permittivity_tensor": [[3.45, 0, 0.02], [0, 3.38, 0], [0.02, 0, 2.94]], "born_charges_e": [{"site": "Fe", "mean": 1.98, "tensor": [[2.02, 0, 0.11], [0, 2.53, 0], [0.09, 0, 1.38]]}, {"site": "Hf", "mean": 4.69, "tensor": [[5.62, 0, 0], [0, 4.98, 0], [0.03, 0, 3.47]]}, {"site": "Cl1", "mean": -1.1, "tensor": [[-0.69, 0.51, -0.32], [0.19, -1.81, 0.28], [-0.32, 0.27, -0.81]]}, {"site": "Cl2", "mean": -1.07, "tensor": [[-1.23, -0.52, -0.05], [-0.61, -1.17, -0.43], [-0.11, -0.43, -0.81]]}, {"site": "Cl3", "mean": -1.16, "tensor": [[-1.89, -0.5, 0.31], [-0.34, -0.78, -0.13], [0.37, -0.13, -0.8]]}]}, "ground_state": {"method": "r²SCAN+U+rVV10", "program": "dft", "energy_above_hull_meV_per_atom": 0, "magnetic_order": "antiferromagnetic", "kind_of_order_is_decided_in_this_method": false}, "notes_on_the_results": {"notes": ["The field's k-mesh was a little too coarse. So HSE06's response is corrected by half of the change that PBEsol+U shows from that mesh to a converged one, since HSE06's electronic permittivity changed by about that share in our tests. Uncorrected, the mean electronic permittivity is 3.23.", "Light that passes straight through the layers has indices of 1.838 and 1.857, which differ by 0.020.", "The structure's stability wasn't tested in HSE06. In r²SCAN+U+rVV10 a vibration at Γ is imaginary, at 158i cm⁻¹.", "The remaining notes are on the crystal's structure and ground state.", "The crystal's relaxation began in space group P-31c with 16 atoms in the primitive cell, and didn't keep that symmetry.", "The magnetic order is undecided, since the lowest states are too close to rank with confidence."]}, "run_times": {"this_property": ["HSE06 single point (16 atoms, 8 k-points, spin-polarised): 3.6 min on 16 vCPUs (AMD EPYC).", "HSE06 DFPT permittivity and Born charges with their ground state (16 atoms, 8 k-points, spin-polarised): 29 min on 32 vCPUs (Intel Xeon).", "PBEsol+U single point, 2 runs (16 atoms, 24 k-points, spin-polarised): 13 s to 2.1 min each on 4 vCPUs (Intel Xeon).", "PBEsol+U search for the lowest filling of the orbitals, 2 runs (16 atoms, 12 k-points, spin-polarised, light settings): 31 to 98 s each on 4 vCPUs (Intel Xeon).", "PBEsol+U single point (16 atoms, 108 k-points, spin-polarised): 30 s on 16 vCPUs (Intel Xeon).", "PBEsol+U single point, 2 runs (16 atoms, 18 k-points, spin-polarised, light settings): 14 to 19 s each on 4 vCPUs (Intel Xeon).", "PBEsol+U single point with band energies, 3 runs (16 atoms, 108 k-points, spin-polarised): from 19 s (bands at 45 k-points) to 43 s (bands at 46 k-points) on 16 vCPUs, summing to 95 s.", "PBEsol+U DFPT permittivity and Born charges with their ground state, 2 runs (16 atoms, spin-polarised): 47 s (8 k-points) and 4.8 min (42 k-points, 128-point k-mesh for the field's response in a reduced basis) on 16 vCPUs (AMD EPYC).", "Together these used 19 vCPU-hours."]}}